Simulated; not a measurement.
{"formula": "Cu3Au5", "space_group": "Cmmm", "property": "Mössbauer parameters", "of": {"nucleus": "197Au"}, "method": {"name": "r²SCAN", "program": "dft", "known_error": "Those of linear gold(I) were 11 to 38% too small, and those of square-planar gold(III) up to 1.9 mm/s off, most of all where the measured one is near zero."}, "notes": ["Spin–orbit coupling is left out, which can move the gradients at and beside Au. In our tests it moved some heavy elements' by next to nothing, and Bi's in Bi₂Se₃ by over half."], "caution": "Some of these results are doubtful; see the notes after them.", "structure": {"cell": {"a": 7.566, "b": 8.133, "c": 3.997}, "sites": [["Cu", "2a", 0, 0, 0], ["Cu", "4j", 0, 0.2583, 0.5], ["Au", "2b", 0.5, 0, 0], ["Au", "4e", 0.25, 0.25, 0], ["Au", "4h", 0.2252, 0, 0.5]], "relaxed_in": "r²SCAN", "starting_structure": "a calculated one from the Alexandria database"}, "values": {"sites": {"Au1": {"isomer_shift_mm_per_s": null, "quadrupole_splitting_mm_per_s": 0.93, "Vzz_1e21_V_per_m2": 8.79, "asymmetry": 0.11, "Vzz_axis": "along c"}, "Au2": {"isomer_shift_mm_per_s": null, "quadrupole_splitting_mm_per_s": -0.81, "Vzz_1e21_V_per_m2": -6.95, "asymmetry": 0.77, "Vzz_axis": "at 73° to its shortest bond (to Cu)"}, "Au3": {"isomer_shift_mm_per_s": null, "quadrupole_splitting_mm_per_s": 0.45, "Vzz_1e21_V_per_m2": 3.91, "asymmetry": 0.79, "Vzz_axis": "along a"}}}, "ground_state": {"method": "r²SCAN", "program": "dft", "energy_above_hull_meV_per_atom": 15, "magnetic_order": "none"}, "notes_on_the_results": {"notes": ["The parameters are for atoms at rest. Velocities are for the γ ray of 77.3 keV. The splitting has the sign of eQVzz, for the ground level's tabulated quadrupole moment Q of +547 mb (Stone, IAEA, INDC(NDS)-0833, 2021). A site's number counts its element's sites in the structure's order.", "At Au1 the isomer shift comes out as +0.44 mm/s.", "At Au2 the isomer shift comes out as +0.83 mm/s.", "At Au3 the isomer shift comes out as +0.89 mm/s.", "At Au3, a coarser mesh of k-points changes the quadrupole splitting by 0.04 mm/s.", "By Löwdin's projections in the DFT code, Au1's d orbitals hold 9.76 electrons, and dxy + dx²−y² − (dxz + dyz)/2 − dz² is −0.02, with z along the axis of Vzz; Au2's d orbitals hold 9.76 electrons, and dxy + dx²−y² − (dxz + dyz)/2 − dz² is +0.02, with z along the axis of Vzz; Au3's d orbitals hold 9.76 electrons, and dxy + dx²−y² − (dxz + dyz)/2 − dz² is −0.01, with z along the axis of Vzz. These counts move charge from anions to cations, so they compare only between sites with like neighbours, and to about 0.03 electron. A positive imbalance makes Vzz more positive, but uneven p orbitals, which aren't counted, often outweigh it.", "The isomer shift is against a source in Pt, from the density at the nucleus by a straight line that is fitted to the measured shifts of 12 sites. It misses those by nearly a fifth of their range, so the shift isn't given as a value.", "The remaining notes are on the crystal's structure and ground state.", "Another structure of this formula, one from Alexandria in space group P4/mmm, lies 14 meV per atom below the crystal."]}, "run_times": {"this_property": ["r²SCAN single point with electric field gradients (8 atoms, 3,146 k-points): 1.8 min on 4 vCPUs (Intel Xeon).", "r²SCAN single point with electric field gradients on a coarser k-mesh as a check (8 atoms, 1,584 k-points): 34 s on 4 vCPUs (Intel Xeon).", "r²SCAN single point (8 atoms, 792 k-points): 49 s on 4 vCPUs (Intel Xeon).", "Together these used 13 vCPU-minutes."]}}